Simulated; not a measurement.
{"formula": "Ti3Sn2O10", "space_group": "Cmm2", "property": "band gap", "method": {"name": "HSE06, without phonons or spin–orbit coupling, but for the values that name the coupling", "program": "dft", "known_error": "In our tests on 25 oxides of early transition metals to which it gave 2 to 4 eV, HSE06 missed the measured gap, mostly an edge of absorption, by 0.4 eV on average, and was usually too wide."}, "notes": ["The change that spin–orbit coupling makes to the gap is from HSE06 made self-consistent with it."], "values": {"band_gap_eV": 3.4, "gap_type": "direct", "valence_top_at": "Γ", "conduction_bottom_at": "Γ", "least_direct_gap_eV": 3.4, "band_gap_with_spin_orbit_eV": 3.41, "least_direct_gap_with_spin_orbit_eV": 3.41}, "structure": {"cell": {"a": 6.591, "b": 6.597, "c": 15.296}, "sites": [["Ti", "2a", 0, 0, 0], ["Ti", "2a", 0, 0, 0.192], ["Ti", "2a", 0, 0, 0.3916], ["Ti", "2a", 0, 0, 0.591], ["Ti", "2b", 0, 0.5, 0.0917], ["Ti", "2b", 0, 0.5, 0.6894], ["Sn", "2a", 0, 0, 0.791], ["Sn", "2b", 0, 0.5, 0.2893], ["Sn", "2b", 0, 0.5, 0.4926], ["Sn", "2b", 0, 0.5, 0.8946], ["O", "4d", 0.297, 0, 0.3909], ["O", "4d", 0.2999, 0, 0.1869], ["O", "4d", 0.2999, 0, 0.5951], ["O", "4d", 0.3011, 0, 0.9993], ["O", "4d", 0.3088, 0, 0.7879], ["O", "4e", 0, 0.1876, 0.2906], ["O", "4e", 0, 0.1877, 0.4907], ["O", "4e", 0, 0.1913, 0.8978], ["O", "4e", 0, 0.1941, 0.0935], ["O", "4e", 0, 0.1994, 0.6858]], "relaxed_in": "r²SCAN", "starting_structure": "a calculated one from the Materials Project"}, "ground_state": {"method": "r²SCAN", "program": "dft", "energy_above_hull_meV_per_atom": 36, "band_gap_eV": 2.2, "band_gap_with_spin_orbit_eV": 2.2, "magnetic_order": "none"}, "run_times": {"this_property": ["HSE06 single point with band energies (30 atoms, 36 k-points, bands at 4 k-points): 75 s on 16 vCPUs (Intel Xeon).", "HSE06 single point (30 atoms, 16 k-points): 17 s on 16 vCPUs (AMD EPYC).", "HSE06+SOC single point (30 atoms, 16 k-points): 1.9 min on 16 vCPUs (AMD EPYC).", "Together these used 56 vCPU-minutes."]}}